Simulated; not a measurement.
{"step": "Al(CH3)3* + RhCl3* → Al(CH3)3Cl* + RhCl2*", "face": "Rh(111)", "about": "Part of a network of reactions for the thermal atomic layer deposition of Rh on itself. The slab was cut from the crystal at rev-vdW-DF2's lattice (a = 3.811 Å), and is 6.6 Å thick, with its lowest 50% of atoms held. In rev-vdW-DF2's tests of this slab with Cl, CO and an adatom, a finer k-mesh than the energies' moved an energy of adsorption by up to 0.01 eV (0.6%), a wider cell (where the site was the same) by 0.04 eV (2.1%), and more held layers by 0.06 eV (3.0%), where the percentages are of those energies' mean size. The clean slab has no moment in rev-vdW-DF2, but r²SCAN+rVV10 has a magnetic state that is 3 meV an atom lower, which isn't used.", "method": "Plane-wave PAW DFT in our DFT code. rev-vdW-DF2 made the structures and vibrations, from starts that learned potentials proposed, and r²SCAN+rVV10, optB88-vdW and RPBE are single points on those structures. optB88-vdW is close kin to rev-vdW-DF2, so their agreement shows little, and RPBE has no dispersion, so it binds large fragments too weakly. A star marks what is adsorbed. Each fragment is alone in its cell on a clean face, where a film that grows is crowded and rough. Energies are electronic, with no zero-point energy unless they say so. The slab is Rh64, with its lowest 32 atoms held, in a cell of 1.01 nm² by 25 Å, with a dipole correction. Its k-mesh is 2×2 shifted for structures and 3×3 shifted for energies, which are extrapolated from a Gaussian smearing of 0.2 eV. Each energy had a search for lower electronic states. rev-vdW-DF2's also tested for a magnet, and the other methods have spin only where it found one. Wavenumbers are with the slab held still, so by the reduced mass the stretch of a bond to one of its atoms is too low, by up to about half where that atom is much the lighter. Reactants and products are each at their lowest found, and apart, from runs that aren't among those timed here. For a metal complex that any cycle doses, a whole silane, H2, O2, O3 and N2O, that is only among the forms in which it lands from the gas. Atoms count as bonded within 1.22 times the sum of their covalent radii plus 0.1 Å, and hollows of different stacking aren't told apart.", "search": "The learned potential PET-MAD began 36 scans and 80 guesses with the bonds half made, and refined the lowest. Another learned potential climbed from 32 copies of the lowest tops. DFT tried 3 of the lowest paths, and a lower one may exist. Moves between sites and conformers are taken to be faster than the step. One calculator jumped between all these structures, which is the likely cause of any warning on its trajectory's energy.", "known_errors": ["Against 15 barriers of small molecules on Ru, Rh, Ir and NiAl, derived from measurements (three are those of functionals that match molecular beams, one of them RPBE), the mean absolute error was 0.41 eV (46% of the mean size) in rev-vdW-DF2, 0.50 (55%) in r²SCAN+rVV10, 0.35 (39%) in optB88-vdW and 0.16 (18%) in RPBE. On average rev-vdW-DF2 put the 7 from the gas 0.56 eV (77%) too low, the 5 splittings on the surface 0.29 eV (31%) too low and the 3 recombinations 0.28 eV (22%) too high. In rev-vdW-DF2, 29 differences between them of over 0.2 eV (0.87 on average) were 58% off, and 86% had the right sign. So rev-vdW-DF2 missed our pass mark (0.2 eV and 25%, with differences under 50% off and 85% right in sign). RPBE met it. Trends between faces are barely tested. No measured case had a halogen, a precursor or a large ligand, or was on Mo or a silicide.", "In all 26 whole reactions that were checked against tabulated enthalpies (of metal halides, carbonyls and RuO₄), all four methods put the way from the gaseous precursor to the film too far uphill, by a mean 1.6 to 1.9 eV a molecule (47% to 57% of the mean size). Their spread doesn't show this error, and how it's shared among the steps is unknown.", "A random 162 steps were searched again on PET-MAD alone, about three times as hard and from another seed. In rev-vdW-DF2 its top was over 0.1 eV lower (about 14% of a typical barrier) in 24, and that much higher in 11. Only 10 of the lower ones were converged saddles that lead to the products, and those were at most 0.5 eV lower.", "As a test of the program alone, VASP made r²SCAN+rVV10 single points on the same structures for 1099 steps of smaller fragments without spin. Its barriers differed from our DFT code's by a mean 0.004 eV (0.6% of their mean size), and by at most 0.03."], "outcome": "On the lowest proposed path DFT couldn't converge this step's saddle, so the barrier is only an estimate, which may be too high or too low. The top is no stationary point: DFT relaxed it with its reacting coordinates held where PET-MAD's path was highest, and with springs on any other bond within the adsorbate that was about to part. ", "reaction_energy_eV": {"rev-vdW-DF2": 1.01, "r²SCAN+rVV10": 1.14, "optB88-vdW": 0.88, "RPBE": 0.54, "range": "0.60 eV, 67% of their mean size (0.26 eV without RPBE)", "signs": "agree"}, "in_rev-vdW-DF2": {"apart": {"Al(CH3)3*": "Al to 3 Rh; C to 1 Rh (×2)", "RhCl3*": "Rh to 3 Rh; Cl to 1 Rh (×3)", "Al(CH3)3Cl*": "C to 1 Rh; Cl to 1 Rh", "RhCl2*": "Rh to 3 Rh; Cl to 2 Rh; Cl to 1 Rh"}, "at_the_top": {"bonds_to_the_slab_Å": {"Al1–Rh(s)": [2.53, 2.55, 2.66], "C2–Rh(s)": [2.12], "C6–Rh(s)": [2.17], "Rh14–Rh(s)": [2.44, 2.65, 2.81], "Cl15–Rh(s)": [2.4], "Cl16–Rh(s)": [2.41], "Cl17–Rh(s)": [2.38]}, "own_bonds_Å": {"Al1–C2": 2.42, "Al1–C6": 2.42, "Al1–C10": 1.98, "Rh14–Cl15": 2.27, "Rh14–Cl16": 2.32, "Al1–Cl17": 2.39}, "bader_charge_e": -0.2, "bader_charges_e": {"Al1": 2.15, "C2": -0.31, "C6": -0.32, "C10": -0.67, "Rh14": 0.29, "Cl15": -0.4, "Cl16": -0.42}, "work_function_eV": {"clean": 5.43, "with_it": 5.05}, "d_band_centre_of_the_bonded_atoms_when_clean_eV": -1.77, "largest_move_of_a_slab_atom_Å": 0.2, "wavenumbers_cm-1": "8i 44 54 60 75 85 98 109 129 142 154 160 168 182 198 203 210 246 263 272 274 276 304 318 392 433 610 646 652 665 708 717 734 1181 1208 1232 1341 1366 1384 1395 1398 1411 2786 2822 2848 2899 2917 2931 3001 3022 3052"}}, "notes": ["Past the top further bonds part, to give Al(CH3)Cl* + RhCl2* + 2 CH3*, so the path doesn't end at the equation's products, and any backward rate follows only from detailed balance. ", "In rev-vdW-DF2, r²SCAN+rVV10, optB88-vdW the top lies below the reactants or the products, so the barrier is only the rise to the higher of those."], "doubts": ["Some of these results are doubtful; see the notes after them."], "notes_on_the_results": {"doubts": ["Al(CH3)3Cl* has a pose 1.26 eV lower in rev-vdW-DF2 that counts as broken, though its Al–C distance is only 2.71 Å, so its energy depends on where a bond is taken to end."]}, "run_times": ["a search for a fragment's poses with the learned potential PET-MAD (77 atoms): 932 s on 16 vCPUs (AMD EPYC).", "a search for a step's saddles with the learned potential PET-MAD (81 atoms): 4,797 s on 16 vCPUs (Intel Xeon).", "rev-vdW-DF2 search for a saddle and its ends in our DFT code, with the learned potential PET-MAD choosing the steps (81 atoms): 8,440 s on 16 vCPUs (Intel Xeon).", "rev-vdW-DF2 relaxation of a slab in our DFT code (64 atoms): 27 s on 16 vCPUs (AMD EPYC).", "rev-vdW-DF2 single point on a slab in our DFT code, with a search for lower electronic states, 3 runs (64 to 81 atoms): 18 to 369 s each on 16 vCPUs (AMD EPYC).", "r²SCAN+rVV10 single point on a slab in our DFT code, with a search for lower electronic states, 2 runs (64 to 81 atoms): 101 to 538 s each on 16 vCPUs (AMD EPYC, Intel Xeon).", "optB88-vdW single point on a slab in our DFT code, with a search for lower electronic states, 2 runs (64 to 81 atoms): 40 to 57 s each on 16 vCPUs (AMD EPYC, Intel Xeon).", "RPBE single point on a slab in our DFT code, with a search for lower electronic states, 2 runs (64 to 81 atoms): 29 to 49 s each on 16 vCPUs (AMD EPYC, Intel Xeon).", "searches for saddles and their ends with a learned potential, and not DFT (81 atoms): 25 s on one shared H100.", "rev-vdW-DF2 force constants of an adsorbate by finite differences in our DFT code, 3 runs (81 atoms): 481 to 803 s each on 16 vCPUs (AMD EPYC, Intel Xeon)."]}